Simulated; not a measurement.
{"formula": "ZrCoSb", "space_group": "F-43m", "property": "relaxed structure and ground state", "method": {"name": "BEEF-vdW", "program": "VASP 6.6.1", "in_general": "The crystal is relaxed with density functional theory in VASP, a plane-wave PAW code, using BEEF-vdW, a nonlocal van der Waals functional that was trained on molecules, solids and surfaces, with spin. DFT starts from a learned potential's guess (PET-MAD or PET-OMat) where that lies near the starting structure, and from the starting structure too where the guess goes far. A few collinear magnetic orders are tried wherever a moment survives, and the relaxation keeps the starting symmetry unless such an order lowers it. All this is at 0 K, for perfectly ordered crystals, without zero-point energy, spin–orbit coupling or a Hubbard U. VASP gives the energies, forces and stresses, and our own optimiser moves the atoms and the cell, with the stress corrected for the finite cutoff."}, "values": {"volume_Å3_per_atom": 19.06, "density_g_per_cm3": 7.9, "formation_energy_eV_per_atom": -0.683, "band_gap_eV": 1.07, "least_direct_gap_eV": 1.74, "magnetic_order": "none"}, "structure": {"cell": {"a": 6.115}, "sites": [["Zr", "4a", 0, 0, 0], ["Co", "4c", 0.25, 0.25, 0.25], ["Sb", "4b", 0.5, 0.5, 0.5]], "relaxed_in": "BEEF-vdW", "starting_structure": "a calculated one from the Open Quantum Materials Database", "before_relaxation": {"space_group": "F-43m", "cell": {"a": 6.069}, "sites": [["Zr", "4a", 0, 0, 0], ["Co", "4c", 0.25, 0.25, 0.25], ["Sb", "4b", 0.5, 0.5, 0.5]]}}, "notes_on_the_results": {"notes": ["Relaxed ZrCoSb: space group F-43m, 3 atoms in the primitive cell, 19.06 Å³ per atom, 7.90 g/cm³", "Neighbours: Zr has 4 Co at 2.65 Å and 6 Sb at 3.06 Å. Co has 4 Sb at 2.65 Å and 4 Zr at 2.65 Å. Sb has 4 Co at 2.65 Å and 6 Zr at 3.06 Å.", "Formation energy: −0.683 eV per atom, from hcp Zr (space group P6_3/mmc), ferromagnetic hcp Co (space group P6_3/mmc) and rhombohedral Sb (space group R-3m).", "Magnetism: no moments survive from a start with parallel spins.", "Band gap (BEEF-vdW): 1.07 eV, indirect, from L to X. The least direct gap is 1.74 eV, at a point near k = (1, 0.12, 0.02). Here k is in the reciprocal axes of the conventional cell."]}, "run_times": {"this_calculation": ["The learned potential PET-OMat, first guess at the structure, which DFT may not use (3 atoms): 7 s on 4 vCPUs (Intel Xeon).", "VASP, BEEF-vdW single point, 2 runs (3 atoms): 24 s (7×7×7 k-mesh) and 30 s (5×5×5 k-mesh, spin-polarised, light settings) on 16 vCPUs (Intel Xeon).", "The learned potential PET-OMat, finite-difference Hessian to precondition DFT's relaxation (3 atoms): 8 s on 4 vCPUs (Intel Xeon).", "VASP, BEEF-vdW relaxation (3 atoms, 5×5×5 k-mesh, 2 steps): 36 s on 16 vCPUs (Intel Xeon).", "VASP, BEEF-vdW single point with band energies (3 atoms, 6×6×6 k-mesh, bands at 94 k-points): 67 s on 16 vCPUs (Intel Xeon).", "Together these used 43 vCPU-minutes."]}}